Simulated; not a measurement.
{"material": "RhO₂ on Si(111)", "family": "metallic compounds on silicon and germanium", "design": {"semiconductor": "Si", "face": "(111)", "contact": "RhO2"}, "name": "RhO₂ on Si(111)", "semiconductor": "Si", "semiconductor_face": "(111)", "contact": "RhO2", "contact_structure": "relaxed from COD 1538934", "contact_space_group": "P4_2/mnm", "spin": "none, so any magnetic order is left out", "terminating_element": null, "segregated_element": null, "method": "Periodic cells of alternating semiconductor and contact, each with two interfaces and its own orientation of the contact, which takes the strain. The learned potential PET-MAD chose each cell's endings and arrangement. Our DFT code then relaxed all but the semiconductor's middle in r²SCAN (PAW, 480 eV). A barrier joins r²SCAN's Fermi level to the bulk's HSE06 band edges through the electrostatic potential in that middle, with spin–orbit coupling in the valence edge. It and the interface energy are means of the cell's two interfaces. The interface energy is against the bulk semiconductor and the strained contact, whose strain energy is the learned potential's, at the chemical potentials given, which are in the middle of any range that is left free, and against the pure element for any added atoms. That with no reservoir has each cell at the potentials that favour it least, of those that the two crystals allow. A relaxation has settled once its forces are under 0.12 eV/Å and the next step promises under 0.03 eV, or once they are under 0.35 eV/Å and two steps have gained under 0.03 eV.", "check_against_measurements": {"summary": "This method failed its comparison with measurements on such contacts. Against published barriers of 12 compound contacts on Si and Ge, half of them sputtered nitrides and most with one reading, it was 0.30 eV off (root mean square). The difference between two contacts was 0.36 eV off, which is worse than the 0.26 eV of predicting none, and had the right sign in only 7 of 18 pairs that differ by 0.2 eV or more. Three of the nitrides, including the worst miss, had an amorphous layer at the interface, which the calculation lacks, but it fails without them too. SiGe and interface energies are unchecked. So these values are this method's, and aren't known to be a real contact's.", "properties": {}}, "notes": ["every interface is clean and at 0 K; the search lets the outer 3 to 4 Å of each crystal mix, which for a reactive metal can take up most or all of the contact, as that may be only 11 Å thick", "the search is short and can miss the lowest arrangement, and the barriers have no image lowering or band bending", "the k-mesh is shifted to leave out the zone's centre, so states at a band's very edge aren't sampled; a negative barrier means that the Fermi level lies in the band, and its size is rough", "VASP supplied the band edges' small steps from the k-mesh to the true extrema, and the spin–orbit shift"], "caution": "Some of these results are doubtful; see the notes after them.", "electron_barrier_eV": 0.42, "hole_barrier_eV": 0.7, "hse06_band_gap_eV": 1.12, "interface_energy_J_per_m2": -6.82, "interface_energy_with_no_reservoir_J_per_m2": -5.96, "values_are": "means over the cells", "cells_without_a_result": 0, "barrier_standard_error_eV": 0.45, "barrier_standard_error_is": "from these cells' scatter", "chemical_potentials_against_the_elements_eV": {"Si": 0.0, "Rh": -1.43, "O": -0.71}, "cells": [{"contact_face": "(001)", "contact_strains_percent": [5.0, 1.1], "area_angstrom2": 64.1, "formula": "O62Rh26Si79", "electron_barrier_eV": 0.87, "hole_barrier_eV": 0.25, "interface_energy_J_per_m2": -6.63, "rough_electron_barriers_at_the_semiconductors_upper_and_lower_faces_from_the_field_in_its_middle_eV": [0.76, 0.99], "depth_of_the_deepest_atom_whose_bonding_differs_from_the_bulks_angstrom": 4.0, "k_mesh": [4, 4, 1], "largest_force_eV_per_angstrom": 0.115, "relaxation_settled": true, "thickest_mixed_layer_angstrom": 4.0, "contact_atoms": 88, "contact_atoms_over_3.6_angstrom_from_the_semiconductors": 37, "structure_from_the_learned_potential": {"lattice_angstrom": [[0.0, 6.662, 0.0], [-9.616, -3.331, 0.0], [4.387, 0.246, 39.043]], "species": ["Rh", "O", "O", "O", "Rh", "Rh", "O", "O", "Rh", "Rh", "Rh", "O", "O", "Si", "O", "O", "O", "Si", "O", "O", "Rh", "Si", "O", "Si", "O", "O", "O", "O", "O", "Si", "O", "Si", "Si", "O", "Si", "Si", "Si", "Si", "Si", "Si", "Si", "Si", "Si", "Si", "Si", "Si", "Si", "Si", "Si", "Si", "Si", "Si", "Si", "Si", "Si", "Si", "Si", "Si", "Si", "Si", "Si", "Si", "Si", "Si", "Si", "Si", "Si", "Si", "Si", "Si", "Si", "Si", "Si", "Si", "Si", "Si", "Si", "Si", "Si", "Si", "Si", "Si", "Si", "Si", "Si", "Si", "Si", "Si", "Si", "Si", "Si", "Si", "Si", "Si", "Si", "Si", "Rh", "Si", "Si", "O", "Si", "Si", "O", "O", "Si", "O", "O", "O", "Si", "O", "O", "Si", "Si", "Si", "O", "O", "O", "Si", "O", "O", "O", "Rh", "Rh", "O", "O", "O", "O", "Rh", "Rh", "Rh", "Rh", "O", "O", "O", "O", "O", "O", "Rh", "Rh", "Rh", "O", "O", "O", "O", "O", "O", "Rh", "Rh", "Rh", "O", "O", "O", "O", "O", "O", "Rh", "Rh", "Rh", "O", "O", "O", "O", "O", "O", "Rh", "Rh", "Rh"], "cartesian_positions_angstrom": [[-7.897, -0.228, -15.849], [-1.298, 1.873, -15.82], [-7.883, -2.228, -15.844], [-7.749, 1.864, -15.793], [-1.194, -0.053, -15.797], [-4.241, 3.084, -15.552], [-4.273, 1.109, -15.556], [-4.466, -1.486, -15.295], [-1.853, 3.221, -14.597], [-8.555, 3.131, -14.564], [-3.178, -0.064, -14.405], [-9.278, -0.272, -14.24], [-6.766, -0.544, -14.07], [-5.446, -1.592, -13.923], [-5.556, 3.468, -13.79], [-1.892, 5.135, -13.41], [-2.466, 1.516, -13.393], [-8.097, 0.172, -13.27], [-8.018, 1.795, -13.1], [-4.74, -0.812, -12.678], [-6.203, 1.95, -12.126], [-1.28, 5.659, -12.008], [-0.138, 0.207, -11.941], [-2.918, 1.359, -11.861], [-8.098, -0.391, -11.751], [-4.458, 1.262, -11.363], [-2.503, -0.144, -11.268], [-2.338, 2.624, -11.105], [-0.672, 4.504, -11.039], [-4.868, -0.518, -10.979], [-4.953, 4.485, -10.685], [-7.022, 0.332, -10.664], [-9.266, -2.386, -10.52], [-7.637, -2.492, -10.5], [-6.172, 3.428, -10.431], [-1.007, 3.069, -10.299], [-3.944, -0.071, -8.485], [-7.668, 0.068, -8.33], [-0.041, 0.054, -8.3], [-5.799, 3.228, -8.126], [-1.85, 3.319, -8.122], [-3.854, 4.444, -7.499], [-2.021, 1.047, -7.492], [-7.719, -2.19, -7.461], [-9.566, 1.167, -7.453], [-5.739, 1.02, -7.424], [-7.693, -2.221, -5.104], [-3.846, 4.442, -5.104], [-5.77, 1.11, -5.104], [0.0, 4.442, -5.104], [-1.923, 1.11, -5.104], [-5.77, -1.11, -4.318], [-1.923, 5.552, -4.318], [-3.846, 2.221, -4.318], [-7.693, 2.221, -4.318], [0.0, 2.221, -4.318], [-5.77, -1.11, -1.963], [-1.923, 5.552, -1.963], [-3.846, 2.221, -1.963], [-7.693, 2.221, -1.963], [0.0, 2.221, -1.963], [-3.846, 0.0, -1.178], [0.0, 6.662, -1.178], [-1.923, 3.331, -1.178], [-5.77, 3.331, -1.178], [-7.693, 0.0, -1.178], [-3.846, 0.0, 1.178], [0.0, 6.662, 1.178], [-1.923, 3.331, 1.178], [-5.77, 3.331, 1.178], [-7.693, 0.0, 1.178], [-1.923, 1.11, 1.963], [-7.693, -2.221, 1.963], [0.0, 4.442, 1.963], [-3.846, 4.442, 1.963], [-5.77, 1.11, 1.963], [-1.923, 1.11, 4.318], [-7.693, -2.221, 4.318], [0.0, 4.442, 4.318], [-3.846, 4.442, 4.318], [-5.77, 1.11, 4.318], [0.0, 2.221, 5.104], [-5.77, -1.11, 5.104], [-7.693, 2.221, 5.104], [-1.923, 5.552, 5.104], [-3.846, 2.221, 5.104], [-7.659, 2.251, 7.362], [-1.838, 5.547, 7.444], [-3.926, 2.332, 7.473], [-5.755, -1.118, 7.5], [-0.06, 2.217, 7.618], [-3.747, 0.094, 8.052], [-7.692, 0.055, 8.212], [-9.514, 3.262, 8.307], [-5.894, 3.31, 8.384], [-2.06, 3.4, 8.427], [-7.975, 2.078, 9.832], [-3.544, -0.136, 10.328], [-6.808, -0.236, 10.508], [-5.145, -0.389, 10.586], [-2.393, 4.474, 10.658], [-7.759, -2.46, 10.807], [-9.265, -1.967, 11.295], [-2.845, 0.903, 11.428], [-0.087, 4.774, 11.411], [-5.193, 2.06, 11.952], [-3.528, 4.2, 11.969], [-6.834, 4.05, 12.116], [-6.415, 1.08, 12.466], [-0.439, 5.818, 12.599], [-9.388, 0.151, 12.602], [-4.475, 3.198, 12.844], [-9.442, -1.486, 12.83], [-2.718, 1.001, 13.067], [-7.405, 2.002, 13.359], [-5.78, -0.009, 13.488], [-1.207, 1.364, 13.515], [-7.122, 3.609, 13.794], [-3.383, 2.366, 13.74], [-5.426, 3.846, 14.008], [-8.304, -1.877, 13.886], [-3.879, -0.712, 13.934], [-0.626, 4.592, 14.15], [-2.273, 5.334, 14.873], [-7.389, 3.224, 15.448], [-1.108, 3.183, 15.516], [-4.336, 0.264, 15.541], [-6.218, -0.112, 15.667], [-2.97, 3.621, 15.778], [-8.341, 1.482, 15.936], [-1.047, -0.021, 15.875], [-0.12, 1.229, 17.098], [-6.674, 1.312, 17.091], [-3.368, 4.77, 17.235], [-0.204, 5.35, 17.141], [-6.578, -1.244, 17.162], [-3.358, 2.168, 17.126], [-0.14, 3.168, 17.193], [-6.401, 3.447, 17.172], [-3.207, 0.154, 17.178], [-2.063, 0.11, 18.753], [-8.536, -0.026, 18.758], [-5.282, 3.372, 18.733], [-7.765, 3.238, 18.669], [-4.62, 0.152, 18.679], [-1.397, 3.35, 18.772], [-0.091, 0.045, 18.747], [-6.584, 0.018, 18.72], [-3.329, 3.413, 18.725], [-0.069, 1.324, 20.305], [-6.626, 1.314, 20.223], [-3.326, 4.719, 20.223], [-0.17, 5.441, 20.306], [-6.534, -1.297, 20.205], [-3.292, 2.092, 20.205], [-0.152, 3.408, 20.324], [-6.544, 3.322, 20.219], [-3.348, 0.094, 20.214], [-2.122, 0.077, 21.791], [-8.501, 0.105, 21.837], [-5.253, 3.276, 21.682], [-7.783, 3.233, 21.79], [-4.659, 0.174, 21.686], [-1.379, 3.392, 21.838], [-0.12, 0.104, 21.852], [-6.59, 0.021, 21.742], [-3.289, 3.388, 21.699]]}, "structure_relaxed_in_r2scan": {"lattice_angstrom": [[0.0, 6.662, 0.0], [-9.616, -3.331, 0.0], [4.405, 0.211, 39.01]], "species": ["Rh", "O", "O", "O", "Rh", "Rh", "O", "O", "Rh", "Rh", "Rh", "O", "O", "Si", "O", "O", "O", "Si", "O", "O", "Rh", "Si", "O", "Si", "O", "O", "O", "O", "O", "Si", "O", "Si", "Si", "O", "Si", "Si", "Si", "Si", "Si", "Si", "Si", "Si", "Si", "Si", "Si", "Si", "Si", "Si", "Si", "Si", "Si", "Si", "Si", "Si", "Si", "Si", "Si", "Si", "Si", "Si", "Si", "Si", "Si", "Si", "Si", "Si", "Si", "Si", "Si", "Si", "Si", "Si", "Si", "Si", "Si", "Si", "Si", "Si", "Si", "Si", "Si", "Si", "Si", "Si", "Si", "Si", "Si", "Si", "Si", "Si", "Si", "Si", "Si", "Si", "Si", "Si", "Rh", "Si", "Si", "O", "Si", "Si", "O", "O", "Si", "O", "O", "O", "Si", "O", "O", "Si", "Si", "Si", "O", "O", "O", "Si", "O", "O", "O", "Rh", "Rh", "O", "O", "O", "O", "Rh", "Rh", "Rh", "Rh", "O", "O", "O", "O", "O", "O", "Rh", "Rh", "Rh", "O", "O", "O", "O", "O", "O", "Rh", "Rh", "Rh", "O", "O", "O", "O", "O", "O", "Rh", "Rh", "Rh", "O", "O", "O", "O", "O", "O", "Rh", "Rh", "Rh"], "cartesian_positions_angstrom": [[-7.894, -0.231, -15.886], [-1.379, 1.897, -15.866], [-7.938, -2.22, -15.897], [-7.742, 1.84, -15.824], [-1.215, -0.04, -15.852], [-4.231, 3.079, -15.579], [-4.195, 1.115, -15.621], [-4.518, -1.481, -15.362], [-1.816, 3.284, -14.649], [-8.552, 3.124, -14.601], [-3.171, -0.097, -14.443], [-9.284, -0.29, -14.296], [-6.791, -0.536, -14.1], [-5.486, -1.606, -13.987], [-5.621, 3.457, -13.873], [-1.892, 5.117, -13.403], [-2.458, 1.456, -13.401], [-8.124, 0.176, -13.301], [-8.078, 1.8, -13.142], [-4.741, -0.871, -12.746], [-6.265, 1.979, -12.101], [-1.309, 5.614, -11.974], [-0.196, 0.179, -11.863], [-2.927, 1.291, -11.882], [-8.153, -0.39, -11.789], [-4.488, 1.199, -11.446], [-2.583, -0.234, -11.268], [-2.357, 2.529, -11.082], [-0.711, 4.448, -11.019], [-4.88, -0.532, -11.067], [-4.942, 4.501, -10.681], [-7.066, 0.319, -10.7], [-9.276, -2.408, -10.468], [-7.64, -2.459, -10.514], [-6.176, 3.45, -10.404], [-1.048, 3.019, -10.266], [-3.951, -0.036, -8.414], [-7.686, 0.06, -8.339], [-0.051, 0.043, -8.28], [-5.812, 3.255, -8.106], [-1.866, 3.333, -8.113], [-3.863, 4.452, -7.501], [-2.01, 1.066, -7.484], [-7.734, -2.186, -7.455], [-9.579, 1.161, -7.449], [-5.777, 1.046, -7.428], [-7.693, -2.221, -5.104], [-3.846, 4.442, -5.104], [-5.77, 1.11, -5.104], [0.0, 4.442, -5.104], [-1.923, 1.11, -5.104], [-5.77, -1.11, -4.318], [-1.923, 5.552, -4.318], [-3.846, 2.221, -4.318], [-7.693, 2.221, -4.318], [0.0, 2.221, -4.318], [-5.77, -1.11, -1.963], [-1.923, 5.552, -1.963], [-3.846, 2.221, -1.963], [-7.693, 2.221, -1.963], [0.0, 2.221, -1.963], [-3.846, 0.0, -1.178], [0.0, 6.662, -1.178], [-1.923, 3.331, -1.178], [-5.77, 3.331, -1.178], [-7.693, 0.0, -1.178], [-3.846, 0.0, 1.178], [0.0, 6.662, 1.178], [-1.923, 3.331, 1.178], [-5.77, 3.331, 1.178], [-7.693, 0.0, 1.178], [-1.923, 1.11, 1.963], [-7.693, -2.221, 1.963], [0.0, 4.442, 1.963], [-3.846, 4.442, 1.963], [-5.77, 1.11, 1.963], [-1.923, 1.11, 4.318], [-7.693, -2.221, 4.318], [0.0, 4.442, 4.318], [-3.846, 4.442, 4.318], [-5.77, 1.11, 4.318], [0.0, 2.221, 5.104], [-5.77, -1.11, 5.104], [-7.693, 2.221, 5.104], [-1.923, 5.552, 5.104], [-3.846, 2.221, 5.104], [-7.641, 2.239, 7.348], [-1.836, 5.528, 7.454], [-3.931, 2.318, 7.471], [-5.74, -1.137, 7.489], [-0.033, 2.194, 7.633], [-3.75, 0.088, 8.033], [-7.67, 0.056, 8.195], [-9.504, 3.228, 8.314], [-5.882, 3.31, 8.386], [-2.055, 3.368, 8.421], [-7.929, 2.073, 9.792], [-3.553, -0.173, 10.304], [-6.805, -0.216, 10.458], [-5.152, -0.432, 10.612], [-2.405, 4.443, 10.613], [-7.734, -2.444, 10.759], [-9.259, -1.988, 11.256], [-2.834, 0.877, 11.387], [-0.115, 4.757, 11.318], [-5.174, 2.011, 11.952], [-3.517, 4.165, 11.927], [-6.818, 4.004, 12.07], [-6.402, 1.041, 12.465], [-0.355, 5.809, 12.547], [-9.511, 0.106, 12.543], [-4.458, 3.17, 12.818], [-9.463, -1.535, 12.792], [-2.722, 0.981, 13.033], [-7.39, 1.975, 13.362], [-5.788, -0.063, 13.498], [-1.197, 1.268, 13.53], [-7.097, 3.606, 13.745], [-3.343, 2.362, 13.7], [-5.404, 3.843, 13.965], [-8.287, -1.881, 13.82], [-3.86, -0.728, 13.886], [-0.543, 4.623, 14.105], [-2.223, 5.299, 14.802], [-7.361, 3.26, 15.411], [-1.064, 3.184, 15.465], [-4.305, 0.282, 15.488], [-6.192, -0.093, 15.654], [-2.905, 3.589, 15.772], [-8.291, 1.465, 15.885], [-0.997, -0.034, 15.796], [-0.081, 1.219, 17.018], [-6.615, 1.308, 17.044], [-3.369, 4.768, 17.174], [-0.162, 5.326, 17.102], [-6.621, -1.247, 17.114], [-3.363, 2.161, 17.085], [-0.081, 3.168, 17.14], [-6.359, 3.476, 17.1], [-3.188, 0.141, 17.122], [-2.028, 0.105, 18.692], [-8.503, -0.034, 18.731], [-5.253, 3.402, 18.666], [-7.735, 3.183, 18.59], [-4.59, 0.097, 18.621], [-1.373, 3.242, 18.712], [-0.048, 0.026, 18.67], [-6.558, 0.012, 18.678], [-3.308, 3.402, 18.678], [0.007, 1.307, 20.234], [-6.566, 1.314, 20.181], [-3.268, 4.694, 20.162], [-0.178, 5.429, 20.236], [-6.498, -1.31, 20.132], [-3.295, 2.062, 20.155], [-0.136, 3.392, 20.262], [-6.521, 3.303, 20.142], [-3.313, 0.065, 20.142], [-2.092, 0.061, 21.717], [-8.479, 0.088, 21.77], [-5.231, 3.292, 21.602], [-7.774, 3.232, 21.704], [-4.628, 0.105, 21.605], [-1.373, 3.35, 21.763], [-0.112, 0.078, 21.772], [-6.562, 0.007, 21.684], [-3.269, 3.357, 21.638]]}}, {"contact_face": "(110)", "contact_strains_percent": [5.0, -6.6], "area_angstrom2": 76.9, "formula": "O75Rh32Si93", "electron_barrier_eV": -0.03, "hole_barrier_eV": 1.15, "interface_energy_J_per_m2": -7.01, "rough_electron_barriers_at_the_semiconductors_upper_and_lower_faces_from_the_field_in_its_middle_eV": [-0.15, 0.09], "k_mesh": [4, 2, 1], "largest_force_eV_per_angstrom": 0.116, "relaxation_settled": true, "thickest_mixed_layer_angstrom": 3.9, "contact_atoms": 107, "contact_atoms_over_3.6_angstrom_from_the_semiconductors": 54, "structure_from_the_learned_potential": {"lattice_angstrom": [[0.0, 6.662, 0.0], [-11.539, 0.0, 0.0], [3.113, -0.912, 39.155]], "species": ["O", "Rh", "O", "Rh", "O", "O", "Rh", "Rh", "Rh", "Rh", "Rh", "O", "O", "O", "Rh", "O", "O", "O", "Si", "Si", "O", "Si", "Si", "O", "O", "O", "O", "O", "Si", "O", "O", "O", "Si", "Si", "Si", "Si", "Si", "O", "O", "Si", "Si", "Si", "Si", "Si", "Si", "Si", "Si", "Si", "Si", "Si", "Si", "Si", "Si", "Si", "Si", "Si", "Si", "Si", "Si", "Si", "Si", "Si", "Si", "Si", "Si", "Si", "Si", "Si", "Si", "Si", "Si", "Si", "Si", "Si", "Si", "Si", "Si", "Si", "Si", "Si", "Si", "Si", "Si", "Si", "Si", "Si", "Si", "Si", "Si", "Si", "Si", "Si", "Si", "Si", "Si", "Si", "Si", "Si", "Si", "Si", "Si", "Si", "Si", "Si", "Si", "Si", "Si", "Si", "Si", "Si", "Si", "Si", "Si", "Si", "Si", "O", "Si", "O", "O", "Si", "O", "O", "O", "O", "Si", "O", "O", "O", "O", "Si", "O", "Si", "Si", "O", "O", "O", "O", "O", "O", "Si", "O", "Rh", "Rh", "Rh", "Rh", "Rh", "O", "Rh", "Rh", "O", "Rh", "O", "O", "O", "O", "O", "O", "O", "O", "O", "Rh", "Rh", "Rh", "Rh", "O", "O", "O", "O", "Rh", "Rh", "Rh", "Rh", "O", "O", "O", "O", "O", "O", "O", "O", "O", "O", "O", "O", "Rh", "Rh", "Rh", "Rh", "O", "O", "O", "O", "Rh", "Rh", "Rh", "Rh", "O", "O", "O", "O"], "cartesian_positions_angstrom": [[-11.294, 4.01, -15.838], [-5.729, 5.83, -15.729], [-8.301, 4.25, -15.591], [-1.188, 4.778, -14.757], [-2.496, 3.695, -15.709], [-5.618, 3.843, -15.38], [-2.455, 6.735, -14.667], [-8.169, 6.316, -14.862], [-11.246, 0.297, -14.509], [-10.048, 4.667, -14.632], [-7.105, 2.826, -14.618], [-4.235, 5.906, -14.455], [-0.458, 2.136, -13.825], [-8.675, 1.466, -13.781], [-3.782, 4.062, -14.376], [-5.814, 1.69, -13.453], [-8.491, 5.214, -13.191], [-3.107, 1.991, -13.433], [-7.38, 4.087, -12.843], [-1.591, 2.214, -12.714], [-10.733, 0.221, -12.443], [-9.463, 1.39, -12.362], [-4.535, 1.634, -12.557], [-5.963, 4.688, -12.289], [-1.616, 3.623, -11.924], [-4.165, 6.916, -11.805], [-1.423, 1.089, -11.5], [-7.888, 3.255, -11.518], [-0.352, 6.542, -11.294], [-8.56, 0.618, -11.199], [-4.395, 2.764, -11.376], [-9.766, 4.847, -10.761], [-9.372, 3.234, -10.813], [-5.164, 4.131, -10.976], [-1.741, 4.686, -10.685], [-3.779, 5.91, -10.572], [-9.175, 6.239, -10.147], [-10.888, 0.201, -9.878], [-6.088, 3.722, -9.712], [-1.843, 3.512, -8.456], [-9.563, 3.186, -8.366], [-3.844, 6.65, -8.338], [-7.842, 6.502, -8.209], [-11.459, 0.032, -8.182], [-5.798, 3.374, -8.135], [-1.924, 1.202, -7.614], [-5.812, 1.063, -7.567], [-11.457, 4.415, -7.501], [-3.784, 4.457, -7.453], [-7.76, 4.34, -7.377], [-9.595, 1.105, -7.358], [-5.77, 1.11, -5.104], [-7.693, 4.442, -5.104], [-1.923, 1.11, -5.104], [-3.846, 4.442, -5.104], [-9.616, 1.11, -5.104], [0.0, 4.442, -5.104], [-3.846, 2.221, -4.318], [-5.77, 5.552, -4.318], [0.0, 2.221, -4.318], [-1.923, 5.552, -4.318], [-7.693, 2.221, -4.318], [-9.616, 5.552, -4.318], [-3.846, 2.221, -1.963], [-5.77, 5.552, -1.963], [0.0, 2.221, -1.963], [-1.923, 5.552, -1.963], [-7.693, 2.221, -1.963], [-9.616, 5.552, -1.963], [-1.923, 3.331, -1.178], [-3.846, 6.662, -1.178], [-9.616, 3.331, -1.178], [0.0, 6.662, -1.178], [-5.77, 3.331, -1.178], [-7.693, 6.662, -1.178], [-1.923, 3.331, 1.178], [-3.846, 6.662, 1.178], [-9.616, 3.331, 1.178], [0.0, 6.662, 1.178], [-5.77, 3.331, 1.178], [-7.693, 6.662, 1.178], [0.0, 4.442, 1.963], [-1.923, 1.11, 1.963], [-7.693, 4.442, 1.963], [-9.616, 1.11, 1.963], [-3.846, 4.442, 1.963], [-5.77, 1.11, 1.963], [0.0, 4.442, 4.318], [-1.923, 1.11, 4.318], [-7.693, 4.442, 4.318], [-9.616, 1.11, 4.318], [-3.846, 4.442, 4.318], [-5.77, 1.11, 4.318], [-9.616, 5.552, 5.104], [0.0, 2.221, 5.104], [-5.77, 5.552, 5.104], [-7.693, 2.221, 5.104], [-1.923, 5.552, 5.104], [-3.846, 2.221, 5.104], [-3.876, 2.253, 7.433], [-1.931, 5.579, 7.438], [-11.526, 2.198, 7.447], [-9.601, 5.592, 7.445], [-7.674, 2.197, 7.494], [-5.78, 5.542, 7.517], [-1.922, 3.339, 8.116], [-9.602, 3.379, 8.14], [-3.85, 0.066, 8.212], [-11.535, 6.62, 8.275], [-5.78, 3.294, 8.362], [-7.702, 6.651, 8.362], [-1.648, 3.31, 10.408], [-10.045, 3.456, 10.393], [-4.138, 0.134, 10.54], [-0.2, 5.928, 10.524], [-0.081, 4.174, 10.558], [-5.769, 2.612, 10.669], [-4.337, 5.197, 10.744], [-5.792, 0.862, 10.719], [-7.313, 0.009, 10.739], [-10.267, 1.923, 10.752], [-1.436, 1.801, 10.928], [-1.717, 6.01, 11.037], [-4.404, 2.825, 11.493], [-3.417, 4.142, 11.577], [-6.859, 5.301, 11.428], [-9.201, 4.215, 11.519], [-7.036, 2.832, 11.622], [-10.779, 6.323, 11.736], [-2.311, 0.715, 11.834], [-8.353, 0.6, 11.812], [-9.914, 0.991, 12.039], [-7.731, 4.179, 12.235], [-3.172, 4.688, 13.039], [-1.973, 0.821, 13.341], [-10.257, 1.718, 13.393], [-7.744, 4.26, 13.809], [-0.874, 3.801, 14.065], [-5.131, 0.381, 14.22], [-2.404, 4.162, 14.415], [-3.335, 2.834, 14.712], [-1.008, 0.576, 15.062], [-11.128, 2.663, 15.056], [-7.612, 2.599, 15.047], [-9.458, 0.848, 15.163], [-6.792, 0.159, 15.247], [-2.447, 5.507, 15.336], [-5.192, 2.043, 15.365], [-4.328, 6.186, 15.821], [-11.085, 6.804, 16.194], [-2.873, 1.56, 16.257], [-8.3, 6.645, 16.36], [-2.311, 3.307, 16.934], [-5.242, 3.411, 16.791], [-8.078, 3.323, 16.762], [-11.107, 3.281, 16.819], [-0.882, 1.395, 18.405], [-3.796, 1.463, 18.154], [-6.732, 1.398, 18.284], [-9.596, 1.356, 18.341], [-0.903, 3.404, 18.261], [-3.827, 3.508, 18.218], [-6.684, 3.409, 18.175], [-9.584, 3.341, 18.16], [-0.935, 5.383, 17.998], [-3.824, 5.487, 17.77], [-6.694, 5.402, 17.976], [-9.596, 5.332, 18.074], [-2.322, 0.071, 18.217], [-5.288, 0.102, 18.172], [-8.166, 0.008, 18.288], [-11.025, 0.014, 18.197], [-2.367, 3.64, 19.543], [-5.278, 3.6, 19.526], [-8.145, 3.5, 19.444], [-10.979, 3.553, 19.531], [-2.368, -0.255, 20.138], [-5.27, -0.214, 20.109], [-8.12, -0.204, 20.193], [-11.021, -0.266, 20.144], [-0.968, 4.55, 21.793], [-3.752, 4.63, 21.733], [-6.703, 4.58, 21.658], [-9.597, 4.532, 21.639], [-0.936, -0.082, 21.436], [-3.817, -0.004, 21.366], [-6.672, -0.098, 21.468], [-9.582, -0.13, 21.456], [-0.93, 1.874, 21.246], [-3.841, 1.931, 21.264], [-6.674, 1.922, 21.32], [-9.572, 1.872, 21.231], [-2.371, 3.157, 21.389], [-5.255, 3.277, 21.478], [-8.142, 3.225, 21.367], [-11.027, 3.175, 21.46], [-2.421, 0.1, 22.775], [-5.174, -0.012, 22.795], [-8.153, -0.08, 22.822], [-11.012, 0.019, 22.787]]}, "structure_relaxed_in_r2scan": {"lattice_angstrom": [[0.0, 6.662, 0.0], [-11.539, 0.0, 0.0], [3.114, -0.823, 39.246]], "species": ["O", "Rh", "O", "Rh", "O", "O", "Rh", "Rh", "Rh", "Rh", "Rh", "O", "O", "O", "Rh", "O", "O", "O", "Si", "Si", "O", "Si", "Si", "O", "O", "O", "O", "O", "Si", "O", "O", "O", "Si", "Si", "Si", "Si", "Si", "O", "O", "Si", "Si", "Si", "Si", "Si", "Si", "Si", "Si", "Si", "Si", "Si", "Si", "Si", "Si", "Si", "Si", "Si", "Si", "Si", "Si", "Si", "Si", "Si", "Si", "Si", "Si", "Si", "Si", "Si", "Si", "Si", "Si", "Si", "Si", "Si", "Si", "Si", "Si", "Si", "Si", "Si", "Si", "Si", "Si", "Si", "Si", "Si", "Si", "Si", "Si", "Si", "Si", "Si", "Si", "Si", "Si", "Si", "Si", "Si", "Si", "Si", "Si", "Si", "Si", "Si", "Si", "Si", "Si", "Si", "Si", "Si", "Si", "Si", "Si", "Si", "Si", "O", "Si", "O", "O", "Si", "O", "O", "O", "O", "Si", "O", "O", "O", "O", "Si", "O", "Si", "Si", "O", "O", "O", "O", "O", "O", "Si", "O", "Rh", "Rh", "Rh", "Rh", "Rh", "O", "Rh", "Rh", "O", "Rh", "O", "O", "O", "O", "O", "O", "O", "O", "O", "Rh", "Rh", "Rh", "Rh", "O", "O", "O", "O", "Rh", "Rh", "Rh", "Rh", "O", "O", "O", "O", "O", "O", "O", "O", "O", "O", "O", "O", "Rh", "Rh", "Rh", "Rh", "O", "O", "O", "O", "Rh", "Rh", "Rh", "Rh", "O", "O", "O", "O"], "cartesian_positions_angstrom": [[-11.317, 4.05, -15.829], [-5.714, 5.827, -15.776], [-8.32, 4.251, -15.628], [-1.226, 4.795, -14.778], [-2.532, 3.697, -15.725], [-5.631, 3.816, -15.44], [-2.447, 6.768, -14.67], [-8.202, 6.303, -14.885], [-11.268, 0.34, -14.528], [-10.056, 4.647, -14.595], [-7.109, 2.824, -14.632], [-4.25, 5.923, -14.456], [-0.402, 2.142, -13.747], [-8.689, 1.476, -13.785], [-3.802, 4.085, -14.382], [-5.785, 1.686, -13.482], [-8.517, 5.199, -13.182], [-3.07, 1.962, -13.394], [-7.374, 4.093, -12.87], [-1.572, 2.216, -12.674], [-10.735, 0.221, -12.414], [-9.46, 1.366, -12.377], [-4.523, 1.65, -12.564], [-5.987, 4.733, -12.274], [-1.595, 3.614, -11.874], [-4.187, 6.951, -11.759], [-1.405, 1.108, -11.436], [-7.867, 3.249, -11.527], [-0.35, 6.546, -11.272], [-8.544, 0.611, -11.21], [-4.421, 2.782, -11.379], [-9.718, 4.857, -10.72], [-9.344, 3.241, -10.834], [-5.169, 4.159, -10.992], [-1.748, 4.69, -10.676], [-3.762, 5.929, -10.578], [-9.156, 6.264, -10.134], [-10.872, 0.204, -9.846], [-6.085, 3.776, -9.704], [-1.868, 3.51, -8.461], [-9.57, 3.183, -8.371], [-3.849, 6.652, -8.338], [-7.831, 6.52, -8.198], [-11.464, 0.031, -8.149], [-5.807, 3.393, -8.136], [-1.932, 1.204, -7.615], [-5.811, 1.077, -7.576], [-11.47, 4.405, -7.51], [-3.796, 4.462, -7.448], [-7.775, 4.347, -7.38], [-9.596, 1.108, -7.349], [-5.77, 1.11, -5.104], [-7.693, 4.442, -5.104], [-1.923, 1.11, -5.104], [-3.846, 4.442, -5.104], [-9.616, 1.11, -5.104], [0.0, 4.442, -5.104], [-3.846, 2.221, -4.318], [-5.77, 5.552, -4.318], [0.0, 2.221, -4.318], [-1.923, 5.552, -4.318], [-7.693, 2.221, -4.318], [-9.616, 5.552, -4.318], [-3.846, 2.221, -1.963], [-5.77, 5.552, -1.963], [0.0, 2.221, -1.963], [-1.923, 5.552, -1.963], [-7.693, 2.221, -1.963], [-9.616, 5.552, -1.963], [-1.923, 3.331, -1.178], [-3.846, 6.662, -1.178], [-9.616, 3.331, -1.178], [0.0, 6.662, -1.178], [-5.77, 3.331, -1.178], [-7.693, 6.662, -1.178], [-1.923, 3.331, 1.178], [-3.846, 6.662, 1.178], [-9.616, 3.331, 1.178], [0.0, 6.662, 1.178], [-5.77, 3.331, 1.178], [-7.693, 6.662, 1.178], [0.0, 4.442, 1.963], [-1.923, 1.11, 1.963], [-7.693, 4.442, 1.963], [-9.616, 1.11, 1.963], [-3.846, 4.442, 1.963], [-5.77, 1.11, 1.963], [0.0, 4.442, 4.318], [-1.923, 1.11, 4.318], [-7.693, 4.442, 4.318], [-9.616, 1.11, 4.318], [-3.846, 4.442, 4.318], [-5.77, 1.11, 4.318], [-9.616, 5.552, 5.104], [0.0, 2.221, 5.104], [-5.77, 5.552, 5.104], [-7.693, 2.221, 5.104], [-1.923, 5.552, 5.104], [-3.846, 2.221, 5.104], [-3.862, 2.236, 7.418], [-1.92, 5.574, 7.444], [-11.526, 2.186, 7.45], [-9.594, 5.584, 7.447], [-7.661, 2.188, 7.492], [-5.768, 5.542, 7.52], [-1.922, 3.33, 8.119], [-9.597, 3.364, 8.126], [-3.836, 0.057, 8.214], [-11.522, 6.606, 8.293], [-5.751, 3.281, 8.337], [-7.694, 6.641, 8.372], [-1.684, 3.292, 10.418], [-10.064, 3.417, 10.368], [-4.128, 0.106, 10.552], [-0.197, 5.9, 10.547], [-0.105, 4.144, 10.539], [-5.763, 2.583, 10.623], [-4.339, 5.175, 10.759], [-5.765, 0.826, 10.695], [-7.307, -0.028, 10.748], [-10.254, 1.883, 10.733], [-1.438, 1.788, 10.94], [-1.71, 5.997, 11.064], [-4.464, 2.824, 11.539], [-3.444, 4.12, 11.624], [-6.848, 5.252, 11.404], [-9.222, 4.232, 11.45], [-7.133, 2.79, 11.406], [-10.783, 6.313, 11.752], [-2.304, 0.701, 11.873], [-8.351, 0.556, 11.813], [-9.906, 0.977, 12.05], [-7.751, 4.109, 12.16], [-3.146, 4.681, 13.059], [-1.997, 0.859, 13.37], [-10.23, 1.727, 13.386], [-7.731, 4.087, 13.72], [-0.834, 3.867, 14.128], [-5.106, 0.43, 14.306], [-2.368, 4.192, 14.467], [-3.308, 2.86, 14.729], [-1.003, 0.553, 15.14], [-11.085, 2.692, 15.112], [-7.745, 2.644, 15.159], [-9.565, 0.761, 15.201], [-6.812, 0.324, 15.33], [-2.455, 5.554, 15.353], [-5.199, 2.144, 15.382], [-4.353, 6.181, 15.901], [-11.117, 6.77, 16.316], [-2.947, 1.62, 16.3], [-8.321, 6.627, 16.398], [-2.35, 3.369, 16.981], [-5.274, 3.481, 16.837], [-8.116, 3.301, 16.884], [-11.13, 3.252, 16.908], [-0.911, 1.387, 18.461], [-3.813, 1.45, 18.192], [-6.758, 1.406, 18.314], [-9.63, 1.362, 18.399], [-0.947, 3.368, 18.314], [-3.859, 3.509, 18.276], [-6.702, 3.411, 18.242], [-9.623, 3.345, 18.248], [-0.97, 5.373, 18.113], [-3.86, 5.46, 17.842], [-6.737, 5.391, 18.124], [-9.62, 5.328, 18.199], [-2.357, 0.046, 18.251], [-5.323, 0.101, 18.224], [-8.195, 0.015, 18.345], [-11.052, 0.012, 18.286], [-2.404, 3.556, 19.6], [-5.304, 3.588, 19.598], [-8.174, 3.455, 19.526], [-11.031, 3.566, 19.601], [-2.404, -0.135, 20.176], [-5.3, -0.149, 20.191], [-8.156, -0.138, 20.268], [-11.046, -0.179, 20.217], [-1.008, 4.637, 21.85], [-3.783, 4.71, 21.784], [-6.726, 4.652, 21.668], [-9.632, 4.605, 21.636], [-0.964, 0.01, 21.498], [-3.854, 0.071, 21.445], [-6.698, -0.032, 21.544], [-9.618, -0.065, 21.531], [-0.954, 1.949, 21.393], [-3.883, 1.996, 21.401], [-6.707, 1.967, 21.446], [-9.597, 1.929, 21.348], [-2.405, 3.241, 21.482], [-5.289, 3.342, 21.567], [-8.171, 3.283, 21.472], [-11.056, 3.247, 21.55], [-2.437, 0.179, 22.835], [-5.198, 0.079, 22.882], [-8.19, -0.034, 22.888], [-11.049, 0.098, 22.846]]}}], "notes_on_the_results": {"notes": ["at electron barriers under 0.11 eV the Fermi level is inside r²SCAN's own conduction band, whose electrons may hold the barrier up", "at hole barriers under 0.25 eV the Fermi level is inside r²SCAN's own valence band, whose holes may hold the barrier up", "in all of its cells the two crystals have mixed, so the interface isn't abrupt: the barrier there is that of the mixed layer found, and not of the contact's own crystal and face, and the interface energy includes the heat of that reaction, as far as this thin cell and short search let it go", "the search could add or remove atoms at the chemical potentials given, as if from a reservoir, and the interface energy includes what that gained; had the two crystals been their only source, with pure elements left over, the same cells would give −5.96 J/m², or less if those elements reacted in turn"]}, "run_times": ["structure search with the learned potential PET-MAD, 7 runs (167 to 292 atoms): 616 to 1,995 s each on 16 vCPUs (AMD EPYC, Intel Xeon).", "r²SCAN relaxation in our DFT code, 2 runs (167 to 200 atoms): 217 to 347 s each on 16 vCPUs (AMD EPYC).", "r²SCAN single point in our DFT code (167 atoms): 910 s on 16 vCPUs (Intel Xeon).", "r²SCAN single point in our DFT code (200 atoms): 182 s on 16 vCPUs (AMD EPYC)."]}